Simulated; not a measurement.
{"formula": "KBa4Sb3O", "space_group": "I4/mcm", "property": "lattice thermal conductivity", "of": {"temperature_K": 300}, "method": {"name": "the phonons' Boltzmann equation with three-phonon, four-phonon and isotope scattering, and wave-like tunnelling between branches, on forces from r²SCAN+rVV10", "program": "The DFT code, phono3py 4.13 and FourPhonon 1.3, with our own scripts for the force constants", "known_error": "In our test of r²SCAN near 300 K on 44 crystals that are bonded in three dimensions, it lay typically 13% above single crystals' measured values and 50% above polycrystals', and one in ten was off by a factor of 2."}, "notes": ["The crystal is taken as perfectly ordered, and any mixing of its elements on one kind of site, as in a solid solution, would usually lower the conductivity, and greatly if their masses differ widely.", "The conductivity is a mean over directions, for the perfect lattice as it is at 0 K, whether or not that survives to this temperature.", "The force constants were fitted to the forces in 66 randomly displaced supercells, with Born charges found by perturbation theory with r²SCAN.", "The strongest bonds set the cubic forces' share, which says little of a loosely held atom.", "The carriers' medians are weighted by the heat that each mode carries, and that of the free path needn't be the product of the other two. These medians follow whichever modes still carry the heat, so more scattering can raise them.", "Branches are counted from the lowest at each wavevector.", "The phonons' mesh has 490 wavevectors, and a listed mode's share of the heat is that of all its equivalent wavevectors together. The modes nearest Γ also stand for the longer waves that the mesh misses, so their shares, and those of the lowest frequencies, depend on the mesh. The four-phonon rates are sampled at random, so the lifetime and share of a mode that is scattered mostly that way can be far off.", "Tunnelling between branches is in the conductivity, and is left out of the shares of the heat and of the medians.", "An element's sites are numbered in the order in which the structure lists them.", "Wavevectors q are in the reciprocal axes of the conventional cell.", "The values leave out spin–orbit coupling.", "The remaining notes are on the crystal's structure and ground state.", "The gap in r²SCAN+rVV10 is typically 20 to 30% too narrow, by our tests."], "caution": "Some of these results are doubtful; see the notes after them.", "structure": {"cell": {"a": 8.839, "c": 16.552}, "sites": [["K", "4c", 0, 0, 0], ["Ba", "16l", 0.159, 0.659, 0.1546], ["Sb", "4a", 0, 0, 0.25], ["Sb", "8h", 0.3843, 0.8843, 0], ["O", "4b", 0, 0.5, 0.25]], "relaxed_in": "r²SCAN+rVV10", "starting_structure": "a calculated one from the Materials Project"}, "values": {"conductivity_W_per_m_K": 1.4, "conductivity_by_axis_W_per_m_K": {"a": 1.3, "b": 1.3, "c": 1.5}, "isotopically_pure_conductivity_W_per_m_K": 1.4, "conductivity_in_100_nm_grains_W_per_m_K": 1.0, "conductivity_by_axis_within_one_100_nm_grain_W_per_m_K": {"a": 0.94, "b": 0.94, "c": 1.1}, "frequency_below_which_heat_is_carried_in_100_nm_grains_cm-1": {"50%": 39, "90%": 134}, "percent_of_heat_by_the_lowest_three_branches_in_100_nm_grains": 53, "lattice_thermal_diffusivity_mm2_per_s": 1.2, "isochoric_heat_capacity_MJ_per_m3_K": 1.12, "heat_carriers": {"median_free_path_nm": 25, "median_speed_km_per_s": 1.8, "median_lifetime_ps": 13, "percent_of_heat_capacity_that_carries_half_the_heat": 1.0}, "frequency_below_which_heat_is_carried_cm-1": {"50%": 31, "90%": 106}, "percent_of_heat_by_frequency_cm-1": {"0 to 50": 70, "50 to 100": 19, "100 to 150": 4, "150 to 200": 0, "200 to 250": 0, "250 to 300": 4, "over 300": 3}, "percent_of_heat_by_branch": {"1": 21, "2": 22, "3": 22, "4": 2, "5": 1, "6": 2, "7 to 54": 30}, "modes_that_carry_the_most_heat": [{"branch": 3, "at": "q = (1/7, 0, 0)", "equivalent_wavevectors": 4, "frequency_cm-1": 18, "speed_km_per_s": 3.3, "lifetime_ps": 42, "percent_of_heat": 3.9}, {"branch": 3, "at": "q = (1/7, 0, 1/5)", "equivalent_wavevectors": 8, "frequency_cm-1": 22, "speed_km_per_s": 3.2, "lifetime_ps": 27, "percent_of_heat": 3.8}, {"branch": 3, "at": "q = (0, 0, 1/5)", "equivalent_wavevectors": 2, "frequency_cm-1": 13, "speed_km_per_s": 3.2, "lifetime_ps": 100, "percent_of_heat": 3.0}, {"branch": 1, "at": "q = (1/7, 0, 1/5)", "equivalent_wavevectors": 8, "frequency_cm-1": 13, "speed_km_per_s": 1.9, "lifetime_ps": 64, "percent_of_heat": 3.0}, {"branch": 2, "at": "q = (1/7, 0, 0)", "equivalent_wavevectors": 4, "frequency_cm-1": 11, "speed_km_per_s": 2.0, "lifetime_ps": 78, "percent_of_heat": 2.7}, {"branch": 2, "at": "q = (1/7, 0, 1/5)", "equivalent_wavevectors": 8, "frequency_cm-1": 13, "speed_km_per_s": 1.9, "lifetime_ps": 45, "percent_of_heat": 2.2}, {"branch": 3, "at": "q = (1/7, 1/7, 1/5)", "equivalent_wavevectors": 8, "frequency_cm-1": 28, "speed_km_per_s": 3.0, "lifetime_ps": 19, "percent_of_heat": 2.1}, {"branch": 1, "at": "q = (1/7, 0, 0)", "equivalent_wavevectors": 4, "frequency_cm-1": 10, "speed_km_per_s": 1.8, "lifetime_ps": 69, "percent_of_heat": 1.9}], "heat_capacity_weighted_anharmonic_linewidth_percent_of_frequency": 1.6, "cubic_forces_at_classical_thermal_displacements_percent_of_harmonic": 21, "four_phonon_percent_of_heat_carrying_phonons_scattering": 16, "tunnelling_percent_of_conductivity": 8}, "ground_state": {"method": "r²SCAN+rVV10", "program": "dft", "energy_above_hull_meV_per_atom": 0, "magnetic_order": "none"}, "notes_on_the_results": {"notes": ["The conductivity would be 33% higher without four-phonon scattering, and unchanged in the relaxation-time approximation. The rise without four-phonon scattering is more than those collisions' share suggests, partly since it rests on modes with little other scattering, which are sampled coarsely.", "Our own correction for the longest sound waves, which phono3py's mesh samples poorly, gives 11% of the conductivity.", "The grains' walls are taken to scatter every phonon. The conductivity in grains includes 0.12 W/(m K) of tunnelling, which was calculated again with the walls' scattering added to the modes' widths. The values by axis within one grain include tunnelling.", "Tunnelling isn't calculated again for the mean values without four-phonon scattering and with one isotope of each element, but is held at 0.12 W/(m K).", "By the fitted force constants, the lowest optical mode at Γ is 50 cm⁻¹, with 86% of its kinetic energy on Ba; and the lowest mode of the waves that double the cell, at the zone-boundary point q = (0, 0, 1), is 35 cm⁻¹, with 39% of its kinetic energy on Ba, 39% on K and 22% on Sb (22% on Sb1). Under 40 cm⁻¹ the fit can be off by tens of cm⁻¹, and can hide a weak instability. A mode can be low because its atoms are heavy, so these shares needn't show which atom is held most loosely.", "A separate calculation of its harmonic spectrum, by frozen waves, found no imaginary mode at its own wavevectors."]}, "run_times": {"this_property": ["Drawing of randomly displaced supercells: 1 s on 4 vCPUs (AMD EPYC).", "r²SCAN+rVV10 single point, 70 runs: from 7 s (54 atoms, 2 k-points) to 1.7 min (90 atoms, 12 k-points) on 16 vCPUs (AMD EPYC), summing to 28 min.", "r²SCAN DFPT permittivity and Born charges with their ground state (18 atoms, 36 k-points, further k-points of its own for the field's response): 35 s on 16 vCPUs (AMD EPYC).", "phono3py and FourPhonon, phonon Boltzmann transport with three-phonon scattering and randomly sampled four-phonon processes, after a fit of force constants to given forces (18 atoms, 490 three-phonon q-points): 17 min on 16 vCPUs (AMD EPYC).", "Together these used 12 vCPU-hours."]}}